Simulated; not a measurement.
{"formula": "AuSbPo", "space_group": "C2/c", "property": "Mössbauer parameters", "of": {"nucleus": "197Au"}, "method": {"name": "r²SCAN+rVV10", "program": "dft", "known_error": "Those of linear gold(I) were 11 to 38% too small, and those of square-planar gold(III) up to 1.9 mm/s off, most of all where the measured one is near zero."}, "notes": ["Spin–orbit coupling is left out, which can move the gradients at and beside Au, Sb and Po. In our tests it moved some heavy elements' by next to nothing, and Bi's in Bi₂Se₃ by over half.", "The line was fitted to shifts from −1.47 to +2.45 mm/s, so one outside that range may be further off.", "The remaining notes are on the crystal's structure and ground state.", "Nearly all the compounds of Po from which the hull is built are copies of like elements' compounds, so a missing competing phase is likelier than usual."], "caution": "The crystal's structure or ground state is in some doubt; see the notes after the results.", "structure": {"cell": {"a": 12.273, "b": 4.54, "c": 12.692, "beta": 106.39}, "sites": [["Au", "8f", 0.1237, 0.2287, 0.124], ["Sb", "8f", 0.0283, 0.2213, 0.9047], ["Po", "8f", 0.2006, 0.166, 0.3549]], "relaxed_in": "r²SCAN+rVV10", "starting_structure": "a guess, made by putting other elements into another crystal's structure, with its cell estimated from like compounds, by learned potentials and a fit to DFT's volumes"}, "values": {"sites": {"Au": {"isomer_shift_mm_per_s": null, "quadrupole_splitting_mm_per_s": 2.48, "Vzz_1e21_V_per_m2": 22.0, "asymmetry": 0.62, "Vzz_axis": "at 88° to its shortest bond (to Sb)"}}}, "ground_state": {"method": "r²SCAN+rVV10", "program": "dft", "energy_above_hull_meV_per_atom": 0, "magnetic_order": "none"}, "notes_on_the_results": {"notes": ["The parameters are for atoms at rest. Velocities are for the γ ray of 77.3 keV. The splitting has the sign of eQVzz, for the ground level's tabulated quadrupole moment Q of +547 mb (Stone, IAEA, INDC(NDS)-0833, 2021).", "At Au the isomer shift comes out as +2.50 mm/s.", "By Löwdin's projections in the DFT code, Au's d orbitals hold 9.62 electrons, and dxy + dx²−y² − (dxz + dyz)/2 − dz² is −0.15, with z along the axis of Vzz. These counts move charge from anions to cations, so they compare only between sites with like neighbours, and to about 0.03 electron. A positive imbalance makes Vzz more positive, but uneven p orbitals, which aren't counted, often outweigh it.", "The isomer shift is against a source in Pt, from the density at the nucleus by a straight line that is fitted to the measured shifts of 12 sites. It misses those by nearly a fifth of their range, so the shift isn't given as a value.", "The remaining notes are on the crystal's structure and ground state.", "The ground state's bands, in r²SCAN+rVV10, touch or overlap only slightly, and that functional can close a real gap."]}, "run_times": {"this_property": ["r²SCAN+rVV10 single point with electric field gradients (12 atoms, 588 k-points): 35 s on 16 vCPUs (Intel Xeon).", "r²SCAN+rVV10 single point with electric field gradients on a coarser k-mesh as a check (12 atoms, 288 k-points): 3.9 min on 4 vCPUs (Intel Xeon).", "r²SCAN+rVV10 single point (12 atoms, 135 k-points): 30 s on 16 vCPUs (Intel Xeon).", "Together these used 33 vCPU-minutes."]}}